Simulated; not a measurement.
{"formula": "SnW3(PO4)6", "space_group": "P1", "property": "surface energy and band edges", "of": {"face": "(0 0 1)", "terminations": ["W, with 2 O at 0.16 Å beneath it as cut", "Sn, with 2 O at 0.11 Å beneath it as cut"]}, "method": {"name": "r²SCAN+U (U = 3 eV on W) on a slab", "program": "dft"}, "notes": ["The slab's two sides differ, so its energy and stress are their means, and any pair of numbers is in the order of the terminations.", "With a U, the d or f electrons at a face may have several states, and no other was sought.", "The slab is bare and stoichiometric. A learned potential (PET-OMat) chose its cut.", "The values leave out spin–orbit coupling.", "The remaining notes are on the crystal's structure and ground state.", "The gap in r²SCAN+U may be too narrow, but a U on Mo or W can also open a gap in a crystal that is really a metal.", "The magnetic orders were compared without spin–orbit coupling, which is strong on W, and can change which is lowest.", "r²SCAN+U can choose the wrong magnetic order, or give one to a crystal that really has none.", "With a U, an order of the d orbitals can distort a crystal far more than it really does."], "caution": "Some of these results are doubtful; see the notes after them.", "structure": {"cell": {"a": 8.566, "b": 8.582, "c": 8.921, "alpha": 118.7, "beta": 90.19, "gamma": 119.73}, "sites": [["Sn", "1a", 0, 0, 0], ["W", "1a", 0.2922, 0.5876, 0.8714], ["W", "1a", 0.5013, 0.9992, 0.5053], ["W", "1a", 0.7828, 0.5795, 0.3591], ["P", "1a", 0.1051, 0.7911, 0.1826], ["P", "1a", 0.1808, 0.7939, 0.686], ["P", "1a", 0.3916, 0.5062, 0.1889], ["P", "1a", 0.6162, 0.508, 0.6873], ["P", "1a", 0.6749, 0.0721, 0.1796], ["P", "1a", 0.8945, 0.0743, 0.6809], ["O", "1a", 0.0192, 0.6751, 0.5205], ["O", "1a", 0.0891, 0.274, 0.7309], ["O", "1a", 0.1206, 0.968, 0.1692], ["O", "1a", 0.1419, 0.6496, 0.0135], ["O", "1a", 0.1767, 0.9601, 0.8554], ["O", "1a", 0.1854, 0.6267, 0.7033], ["O", "1a", 0.1948, 0.3221, 0.153], ["O", "1a", 0.2626, 0.8986, 0.3502], ["O", "1a", 0.3688, 0.9243, 0.6551], ["O", "1a", 0.3964, 0.5583, 0.0464], ["O", "1a", 0.4482, 0.7078, 0.3734], ["O", "1a", 0.4565, 0.5422, 0.7436], ["O", "1a", 0.4941, 0.9029, 0.016], ["O", "1a", 0.542, 0.4613, 0.1926], ["O", "1a", 0.5501, 0.2879, 0.6485], ["O", "1a", 0.6265, 0.0624, 0.3448], ["O", "1a", 0.6277, 0.5121, 0.5212], ["O", "1a", 0.739, 0.2902, 0.2188], ["O", "1a", 0.7453, 0.1202, 0.6626], ["O", "1a", 0.7992, 0.6759, 0.845], ["O", "1a", 0.8282, 0.0309, 0.1515], ["O", "1a", 0.8614, 0.8857, 0.4995], ["O", "1a", 0.8774, 0.029, 0.8277], ["O", "1a", 0.9148, 0.6399, 0.183]], "relaxed_in": "r²SCAN+U (U = 3 eV on W)", "starting_structure": "a calculated one from the Materials Project", "slab": {"atoms": 102, "thickness_A": 22.3, "surface_cell": {"a": 8.57, "b": 8.61, "gamma": 120.0}}}, "values": {"mean_surface_energy_J_per_m2": null, "ionisation_energy_eV": null, "electron_affinity_eV": null}, "ground_state": {"method": "r²SCAN+U", "program": "dft", "energy_above_hull_meV_per_atom": 5, "magnetic_order": "ferromagnetic"}, "notes_on_the_results": {"notes": ["Those differ slightly, which adds to the error of any difference between the runs, and can by itself fail a check.", "As cut, the slab has an electric field inside, from a polar cut or from charge that passes between its sides, and it wasn't relaxed. Another termination of this face needn't have one. Such a field tilts a slab's levels, and makes its energy depend on its thickness. So its figures are unreliable, and none is given as a value.", "The cut breaks 4.7 Sn–O (2.04 Å) and 4.7 W–O (1.89 to 1.99 Å) bonds per nm², for the two new faces together.", "The remaining notes are on the crystal's structure and ground state.", "The crystal's relaxation began in space group R3 with 34 atoms in the primitive cell, and didn't keep that symmetry."], "on_the_method": {"known_error": "None applies, since it gives no value."}}, "run_times": {"this_property": ["The learned potential PET-OMat, first guess at the structure, which DFT may not use (34 atoms): 17 s on 4 vCPUs (AMD EPYC).", "The learned potential PET-OMat, screening and relaxations of candidate slabs, 5 runs: from 3.0 min (at most 96 atoms, 1 face) to 14 min (at most 96 atoms, 7 faces) on 16 vCPUs, summing to 37 min.", "r²SCAN+U single point, 21 runs (spin-polarised): from 28 s (34 atoms, 36 k-points) to 30 min (102 atoms, 49 k-points, cell with vacuum) on 16 vCPUs, summing to 2.8 h.", "r²SCAN+U relaxation in a fixed cell, 11 runs (spin-polarised): from 73 s (34 atoms, 36 k-points, 8 steps) to 35 min (102 atoms, 25 k-points, cell with vacuum, 27 steps) on 16 vCPUs, summing to 75 min.", "r²SCAN+U single point with band energies, 2 runs (spin-polarised): 26 s (34 atoms, 3×3×3 k-mesh, bands at 1 k-point) and 5.9 min (102 atoms, 16 k-points, bands at 20 k-points, cell with vacuum) on 16 vCPUs (AMD EPYC).", "HSE06 single point with band energies, 2 runs (34 atoms, 3×3×3 k-mesh, bands at 5 k-points, spin-polarised): 2.1 to 2.8 min each on 32 vCPUs.", "PBEsol+U single point, 2 runs (34 atoms, 8 k-points, spin-polarised): 33 to 37 s each on 4 vCPUs (AMD EPYC).", "PBEsol+U search for the lowest filling of the orbitals (34 atoms, 8 k-points, spin-polarised, light settings): 6.1 min on 4 vCPUs (AMD EPYC).", "HSE06 single point, unfinished (68 atoms, 4 k-points, spin-polarised, cell with vacuum): 13 h on 16 vCPUs (AMD EPYC).", "r²SCAN+U relaxation in a fixed cell, with its SCF unconverged, 2 runs (68 atoms, 4 k-points, spin-polarised, cell with vacuum): 6.6 min and 19 min (3 steps) on 16 vCPUs (AMD EPYC).", "r²SCAN+U relaxation in a fixed cell, 2 runs (68 atoms, 4 k-points, spin-polarised, cell with vacuum): 88 min (21 steps) and 90 min (22 steps) on 32 vCPUs (AMD EPYC).", "r²SCAN+U relaxation in a fixed cell, 3 runs (68 atoms, spin-polarised, cell with vacuum): from 36 min (4 k-points, 25 steps) to 47 min (25 k-points, 5 steps) on 16 vCPUs (AMD EPYC), summing to 2.0 h.", "r²SCAN+U single point, 3 runs (49 k-points, spin-polarised, cell with vacuum): from 13 min (68 atoms) to 38 min (102 atoms) on 32 vCPUs, summing to 64 min.", "r²SCAN+U single point, 3 runs (102 atoms, 9 k-points, spin-polarised, cell with vacuum): 19 to 26 min each on 16 vCPUs (AMD EPYC), summing to 70 min.", "Together these used 468 vCPU-hours.", "These runs were for 6 cuts of its faces together."]}}